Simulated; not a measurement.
{"formula": "Cs2Ge2S5", "space_group": "C2/c", "property": "phonon spectrum", "method": {"name": "harmonic phonons by finite displacements in r²SCAN+rVV10", "program": "The DFT code for the forces and phonopy 4.13 for the interpolation, with our own scripts for the force constants and sums", "known_error": "In our tests of r²SCAN on insulators without moments, the highest optical frequency at Γ, without any longitudinal shift, was typically 1.3% from the measured one (91 crystals) and the entropy at 298 K 1.2% (62), with nine in ten within about 6 and 4%, but one soft polar mode was 30% too low."}, "notes": ["The force constants are from frozen waves at 6 distinct wavevectors, on a superlattice that is at least 18 Å across.", "The LO–TO splitting is from Born charges and ε∞ found by perturbation theory with r²SCAN.", "The optical frequencies at Γ are without the shift of the longitudinal modes.", "The sums over the modes are given whether or not the crystal survives to each temperature, and leave out anharmonicity and thermal expansion.", "An instability between the calculated wavevectors could be missed, as could a weak one to a uniform strain.", "The Debye temperature is that of a Debye spectrum with the same mean frequency, and can lie far from the usual one, which rests on the sound waves.", "The dispersion's lines are in the reciprocal axes of the conventional cell, and run from Γ up to the wave that doubles the primitive cell. A point with * is interpolated, which is least sure for the lowest branches, and can make a real mode imaginary. At ζ = 0 the longitudinal modes have their shift for that direction. Only the lowest and the highest modes are listed, and … stands for the rest.", "Wavevectors q are in the reciprocal axes of the conventional cell.", "The remaining notes are on the crystal's structure and ground state.", "The gap in r²SCAN+rVV10 is typically 20 to 30% too narrow, by our tests."], "structure": {"cell": {"a": 15.642, "b": 15.832, "c": 9.477, "beta": 107.64}, "sites": [["Cs", "8f", 0.1349, 0.0695, 0.1443], ["Cs", "8f", 0.1524, 0.3635, 0.376], ["Ge", "8f", 0.0648, 0.2044, 0.6227], ["Ge", "8f", 0.1069, 0.3693, 0.9009], ["S", "4e", 0, 0.5488, 0.25], ["S", "4e", 0, 0.8817, 0.25], ["S", "8f", 0.0438, 0.2832, 0.0298], ["S", "8f", 0.1149, 0.1307, 0.4778], ["S", "8f", 0.1721, 0.2858, 0.7687], ["S", "8f", 0.2065, 0.443, 0.0524]], "relaxed_in": "r²SCAN+rVV10", "starting_structure": "a measured one from the Crystallography Open Database"}, "values": {"has_imaginary_modes": false, "highest_frequency_cm-1": 474, "optical_frequencies_at_gamma_cm-1": [29, 31, 31, 33, 34, 35, 35, 42, 43, 45, 46, 46, 50, 52, 55, 56, 57, 57, 59, 59, 59, 60, 62, 64, 66, 69, 69, 71, 71, 74, 78, 81, 82, 97, 100, 108, 110, 114, 115, 115, 116, 116, 119, 129, 131, 132, 132, 132, 133, 137, 137, 144, 144, 144, 145, 146, 147, 147, 148, 148, 151, 154, 155, 155, 157, 188, 189, 190, 191, 198, 200, 201, 204, 335, 336, 336, 336, 341, 342, 343, 343, 356, 356, 356, 356, 362, 362, 370, 371, 378, 379, 380, 380, 391, 393, 393, 397, 452, 454, 455, 456, 458, 463, 469, 472], "highest_longitudinal_frequency_at_gamma_cm-1": 473, "frequencies_at_zone_boundary_cm-1": {"q = (1/2, 1/2, 0)": [17, 18, 22, 22, 31, 33, 35, 36, 38, 40, 43, 44, 44, 46, 46, 48, 51, 52, 53, 54, 54, 56, 58, 59, 60, 64, 64, 66, 71, 71, 74, 75, 76, 77, 78, 85, 99, 101, 108, 110, 114, 114, 114, 116, 118, 118, 128, 129, 129, 130, 134, 136, 137, 139, 144, 144, 145, 145, 146, 147, 148, 148, 149, 150, 154, 155, 156, 158, 189, 189, 190, 190, 199, 200, 204, 204, 336, 336, 336, 337, 341, 341, 343, 343, 355, 356, 356, 357, 362, 362, 370, 371, 378, 378, 379, 381, 393, 393, 398, 405, 453, 454, 456, 458, 463, 465, 469, 471], "q = (1/2, 1/2, 1/2)": [21, 24, 25, 29, 32, 34, 36, 37, 39, 41, 41, 43, 43, 45, 47, 48, 49, 50, 52, 52, 55, 57, 59, 61, 62, 63, 66, 67, 70, 70, 71, 74, 75, 79, 81, 81, 100, 100, 108, 110, 114, 115, 115, 116, 117, 118, 129, 129, 131, 131, 133, 134, 137, 139, 141, 144, 144, 145, 145, 147, 148, 149, 150, 150, 153, 154, 156, 157, 190, 190, 190, 192, 198, 199, 201, 204, 335, 336, 336, 336, 342, 342, 343, 343, 355, 356, 356, 356, 362, 363, 369, 370, 379, 380, 381, 386, 391, 392, 397, 399, 453, 454, 455, 458, 462, 464, 470, 472], "q = (1, 0, 0)": [21, 21, 24, 28, 28, 30, 36, 36, 43, 44, 44, 44, 45, 47, 48, 48, 52, 53, 53, 54, 55, 56, 56, 57, 58, 59, 60, 66, 68, 68, 73, 75, 77, 80, 82, 83, 99, 102, 108, 110, 114, 114, 115, 117, 117, 120, 127, 128, 129, 130, 132, 133, 140, 140, 144, 145, 145, 145, 145, 147, 148, 148, 150, 150, 154, 155, 158, 158, 188, 189, 190, 190, 197, 201, 201, 204, 335, 336, 336, 336, 341, 341, 342, 344, 356, 356, 356, 357, 362, 362, 369, 372, 377, 378, 379, 381, 390, 391, 404, 407, 453, 453, 459, 459, 463, 464, 469, 469], "q = (0, 0, 1/2)": [22, 22, 23, 23, 32, 32, 33, 33, 39, 39, 44, 44, 45, 45, 48, 48, 50, 50, 55, 55, 56, 56, 58, 58, 64, 64, 67, 67, 69, 69, 73, 73, 75, 75, 82, 82, 99, 99, 108, 108, 115, 115, 116, 116, 117, 117, 131, 131, 132, 132, 133, 133, 137, 137, 143, 143, 145, 145, 146, 146, 148, 148, 150, 150, 154, 154, 156, 156, 190, 190, 191, 191, 199, 199, 203, 203, 335, 335, 336, 336, 342, 342, 343, 343, 356, 356, 356, 356, 362, 362, 370, 370, 379, 379, 386, 386, 391, 391, 396, 396, 453, 453, 455, 455, 463, 463, 473, 473], "q = (1, 0, 1/2)": [24, 24, 28, 28, 37, 37, 37, 37, 42, 42, 43, 43, 44, 44, 45, 45, 48, 48, 51, 51, 53, 53, 58, 58, 64, 64, 67, 67, 69, 69, 74, 74, 78, 78, 80, 80, 100, 100, 109, 109, 114, 114, 115, 115, 118, 118, 129, 129, 130, 130, 131, 131, 139, 139, 141, 141, 145, 145, 146, 146, 150, 150, 150, 150, 155, 155, 156, 156, 190, 190, 191, 191, 198, 198, 203, 203, 335, 335, 336, 336, 342, 342, 343, 343, 356, 356, 356, 356, 363, 363, 369, 369, 378, 378, 384, 384, 394, 394, 397, 397, 453, 453, 459, 459, 463, 463, 469, 469]}, "dispersion_cm-1": {"(ζ, 0, 0)": {"ζ = 0": [0, 0, 0, 29, 31, 32, 34, 34, 35, 35, 42, 43, 45, 46, 47, 49, 52, "…", 458, 463, 465, 469, 472], "ζ = 1/2*": [14, 17, 22, 26, 30, 31, 32, 35, 37, 39, 43, 44, 45, 47, 47, "…", 459, 463, 465, 469, 471], "ζ = 1": [21, 21, 24, 28, 28, 30, 36, 36, 43, 44, 44, 44, 45, 47, 48, "…", 453, 459, 459, 463, 464, 469, 469]}, "(0, ζ, 0)": {"ζ = 0": [0, 0, 0, 29, 31, 32, 33, 34, 35, 35, 42, 43, 45, 46, 46, 51, 52, "…", 458, 463, 465, 469, 472], "ζ = 1/2*": [13, 16, 22, 25, 30, 32, 35, 37, 38, 38, 43, 44, 45, 45, 48, "…", 459, 463, 465, 469, 471], "ζ = 1": [21, 21, 24, 28, 28, 30, 36, 36, 43, 44, 44, 44, 45, 47, 48, "…", 453, 459, 459, 463, 464, 469, 469]}, "(0, 0, ζ)": {"ζ = 0": [0, 0, 0, 29, 31, 31, 33, 34, 35, 35, 42, 43, 45, 46, 46, 49, 52, "…", 456, 458, 469, 472, 473], "ζ = 1/4*": [12, 12, 23, 30, 31, 32, 32, 34, 36, 36, 41, 42, 45, 45, 46, "…", 455, 460, 466, 472, 474], "ζ = 1/2": [23, 23, 23, 23, 32, 32, 33, 33, 39, 39, 43, 43, 45, 45, 48, 48, 50, 50, 55, 55, 56, 56, 58, 58, 64, 64, 67, 67, 69, 69, "…", 396, 396, 453, 453, 455, 455, 463, 463, 473, 473]}}, "density_of_states": {"bin_width_cm-1": 25, "percent_of_modes": [2, 13, 14, 5, 8, 16, 4, 5, 2, 0, 0, 0, 0, 7, 7, 7, 1, 0, 7]}, "mean_frequency_cm-1": 186, "mean_frequency_by_element_cm-1": {"Cs": 55, "Ge": 209, "S": 229}, "debye_temperature_of_the_mean_frequency_K": 357, "widest_gap_cm-1": 130, "branch_groups": [{"branches": 36, "range_cm-1": [0, 87], "kinetic_energy_percent": {"Cs": 63, "S": 21, "Ge": 15}}, {"branches": 2, "range_cm-1": [97, 102], "kinetic_energy_percent": {"S": 78, "Ge": 15}}, {"branches": 8, "range_cm-1": [108, 120], "kinetic_energy_percent": {"S": 66, "Ge": 30}}, {"branches": 22, "range_cm-1": [127, 158], "kinetic_energy_percent": {"S": 73, "Ge": 24}}, {"branches": 8, "range_cm-1": [188, 205], "kinetic_energy_percent": {"S": 64, "Ge": 36}}, {"branches": 8, "range_cm-1": [335, 344], "kinetic_energy_percent": {"S": 91}}, {"branches": 16, "range_cm-1": [355, 407], "kinetic_energy_percent": {"S": 71, "Ge": 29}}, {"branches": 8, "range_cm-1": [452, 474], "kinetic_energy_percent": {"S": 69, "Ge": 31}}], "zero_point_energy_meV_per_atom": 34.6, "vibrational_free_energy_meV_per_atom": {"50 K": 33, "100 K": 27, "200 K": 4, "298 K": -30, "600 K": -175, "1000 K": -425}, "vibrational_entropy_J_per_K_mol_atoms": {"50 K": 7.2, "100 K": 15.9, "200 K": 28.4, "298 K": 37.1, "600 K": 53.7, "1000 K": 66.2}, "isochoric_heat_capacity_J_per_K_mol_atoms": {"50 K": 9.6, "100 K": 15.3, "200 K": 20.7, "298 K": 22.7, "600 K": 24.3, "1000 K": 24.7}, "isochoric_specific_heat_at_298_K_J_per_g_K": 0.357, "mean_on_site_force_constant_N_per_m": {"Cs": 28, "Ge": 272, "S": 134}, "rms_displacement_along_one_axis_at_298_K_Å": {"Cs": 0.177, "Ge": 0.141, "S": 0.163}, "rms_displacement_along_one_axis_at_0_K_Å": {"Cs": 0.052, "Ge": 0.046, "S": 0.062}, "rms_displacement_by_axis_at_298_K_Å": {"Cs": {"a": 0.183, "b": 0.182, "c": 0.168}, "Ge": {"a": 0.141, "b": 0.138, "c": 0.141}, "S": {"a": 0.164, "b": 0.161, "c": 0.164}}}, "ground_state": {"method": "r²SCAN+rVV10", "program": "dft", "energy_above_hull_meV_per_atom": 0, "magnetic_order": "none"}, "notes_on_the_results": {"notes": ["The zone's boundary is listed only where a wave doubles the cell. The softest mode there has 49% of its kinetic energy on Cs, 27% on S and 24% on Ge. S moves furthest."]}, "run_times": {"this_property": ["r²SCAN+rVV10 single point, 247 runs: from 14 s (36 atoms, 24 k-points) to 2.8 min (72 atoms, 12 k-points) on 16 vCPUs, summing to 3.2 h.", "r²SCAN DFPT permittivity and Born charges with their ground state (36 atoms, 18 k-points, further k-points of its own for the field's response): 32 s on 16 vCPUs (AMD EPYC).", "phonopy, phonon spectrum and thermal properties from given force constants (36 atoms): 23 s on 4 vCPUs (Intel Xeon).", "phonopy, phonon density of states from given force constants (36 atoms): 3 s on 4 vCPUs (Intel Xeon).", "phonopy, phonon dispersion from given force constants (36 atoms): 4 s on 4 vCPUs (Intel Xeon).", "Together these used 51 vCPU-hours."]}}